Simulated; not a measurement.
{"formula": "Mg8ZnN6", "space_group": "P6_3/mcm", "property": "electric field gradients and quadrupole couplings", "method": {"name": "r²SCAN", "program": "dft", "known_error": "In our tests on 74 crystals, 83 quadrupole couplings of various elements lay typically 10% from the measured ones, and within 25% four times in five, though small ones can be far off."}, "notes": ["The gradients are for atoms at rest. Vzz is the tensor's principal value of largest size. A coupling is the size of eQVzz/h, for the isotope's tabulated quadrupole moment Q (Stone, IAEA, INDC(NDS)-0833, 2021). A site's number counts its element's sites in the structure's order.", "The remaining notes are on the crystal's structure and ground state.", "The gap in r²SCAN is typically 20 to 30% too narrow, by our tests."], "structure": {"cell": {"a": 5.941, "c": 12.168}, "sites": [["Mg", "4c", "1/3", "2/3", 0.25], ["Mg", "12k", 0.3288, 0, 0.0796], ["Zn", "2a", 0, 0, 0.25], ["N", "2b", 0, 0, 0], ["N", "4d", "1/3", "2/3", 0], ["N", "6g", 0.3304, 0, 0.25]], "relaxed_in": "r²SCAN", "starting_structure": "a calculated one from the Alexandria database"}, "values": {"sites": {"Mg1": {"Vzz_1e21_V_per_m2": 6.05, "asymmetry": 0.0, "isotope": "25Mg", "quadrupole_coupling_size_MHz": 29.1, "highest_NQR_line_MHz": 8.74}, "Mg2": {"Vzz_1e21_V_per_m2": -1.69, "asymmetry": 0.21, "isotope": "25Mg", "quadrupole_coupling_size_MHz": 8.13, "highest_NQR_line_MHz": 2.42}, "Zn": {"Vzz_1e21_V_per_m2": 20.4, "asymmetry": 0.0, "isotope": "67Zn", "quadrupole_coupling_size_MHz": 60.1, "highest_NQR_line_MHz": 18.0}, "N1": {"Vzz_1e21_V_per_m2": 0.57, "asymmetry": 0.0, "Vzz_axis": "along c", "isotope": "14N", "quadrupole_coupling_size_MHz": 0.283, "highest_NQR_line_MHz": 0.212}, "N2": {"Vzz_1e21_V_per_m2": 1.26, "asymmetry": 0.0, "Vzz_axis": "along c", "isotope": "14N", "quadrupole_coupling_size_MHz": 0.624, "highest_NQR_line_MHz": 0.468}, "N3": {"Vzz_1e21_V_per_m2": -2.39, "asymmetry": 0.25, "Vzz_axis": "at right angles to c", "isotope": "14N", "quadrupole_coupling_size_MHz": 1.18, "highest_NQR_line_MHz": 0.96}}}, "ground_state": {"method": "r²SCAN", "program": "dft", "energy_above_hull_meV_per_atom": 51, "magnetic_order": "none"}, "notes_on_the_results": {"notes": ["By Löwdin's projections, N1's p orbital along the axis of Vzz holds 1.68 electrons, and the two across it 1.69 each on average; N2's p orbital along the axis of Vzz holds 1.66 electrons, and the two across it 1.69 each on average; N3's p orbital along the axis of Vzz holds 1.74 electrons, and the two across it 1.67 each on average. These counts move charge from anions to cations, so they compare only between sites with like neighbours, and to about 0.03 electron. In our tests an imbalance of under 0.2 electron followed the gradient poorly."]}, "run_times": {"this_property": ["r²SCAN single point with electric field gradients (30 atoms, 147 k-points): 14 s on 4 vCPUs (AMD EPYC).", "r²SCAN single point (30 atoms, 147 k-points): 20 s on 4 vCPUs (AMD EPYC).", "Together these used 2.3 vCPU-minutes."]}}